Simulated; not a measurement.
{"fragment": "MoO(OH)Br2", "formula": "MoHO2Br2", "face": "tetragonal MoSi₂(110)", "about": "Part of a network of reactions for the thermal atomic layer deposition of MoSi2 on itself. The slab was cut from the crystal at rev-vdW-DF2's lattice (a = 3.215, c = 7.867 Å), and is 6.8 Å thick, with its lowest 50% of atoms held and Mo and Si outermost. In rev-vdW-DF2 its surface energy is 8% above that of the lowest face that was tried, (112), at chemical potentials midway between those of the film's equilibria with its two neighbouring solids. In rev-vdW-DF2's tests of this slab with Cl, CO and an adatom, a finer k-mesh than the energies' moved an energy of adsorption by up to 0.005 eV (0.2%), a wider cell (where the site was the same) by 0.007 eV (0.3%), and more held layers by 0.04 eV (2.1%), where the percentages are of those energies' mean size. The film is taken to be this form of the crystal, though it may grow in another, or be amorphous.", "method": "Plane-wave PAW DFT. rev-vdW-DF2 made the structures and vibrations, from starts that learned potentials proposed, and r²SCAN+rVV10, optB88-vdW and RPBE are single points on those structures. optB88-vdW is close kin to rev-vdW-DF2, so their agreement shows little, and RPBE has no dispersion, so it binds large fragments too weakly. A star marks what is adsorbed. Each fragment is alone in its cell on a clean face, where a film that grows is crowded and rough. Energies are electronic, with no zero-point energy unless they say so. The slab is Mo28Si56, with its lowest 42 atoms held, in a cell of 1.25 nm² by 22.5 Å, with a dipole correction. Its k-mesh is 2×2 shifted for structures and 3×3 for energies, which are extrapolated from a Gaussian smearing of 0.2 eV. Each energy had a search for lower electronic states. rev-vdW-DF2's also tested for a magnet, and the other methods have spin only where it found one. Free molecules and solids were relaxed in rev-vdW-DF2 too, in cells and meshes of their own, and each method has one cutoff for them and the slab. Atoms count as bonded within 1.22 times the sum of their covalent radii plus 0.1 Å, and hollows of different stacking aren't told apart. Wavenumbers are with the slab held still, so by the reduced mass the stretch of a bond to one of its atoms is too low, by up to about half where that atom is much the lighter.", "search": "The learned potential PET-MAD relaxed 112 starts, which were made by docking it at random sites. It then tried 96 changes to the lowest. Another learned potential relaxed 144 more starts. DFT relaxed 5 of the proposed structures.", "known_errors": ["Against 9 binding energies of H, O and small molecules on Ru, Rh and Ir, derived from measurements, the mean absolute error was 0.33 eV (29% of the mean size) in rev-vdW-DF2, 0.49 (43%) in r²SCAN+rVV10, 0.33 (29%) in optB88-vdW and 0.29 (25%) in RPBE. In rev-vdW-DF2, all of them were too strong. RPBE's error is mostly that of NH₃ and two alkanes, which it binds too weakly or not at all. In rev-vdW-DF2, 7 differences between them of over 0.2 eV (0.61 on average) were 25% off, and 100% had the right sign. So rev-vdW-DF2 missed our pass mark (0.2 eV and 25%, with differences under 50% off and 85% right in sign). Trends between faces are barely tested. No measured case had a halogen, a precursor or a large ligand, or was on Mo or a compound.", "In all 26 whole reactions that were checked against tabulated enthalpies (of metal halides, carbonyls and RuO₄), all four methods put the way from the gaseous precursor to the film too far uphill, by a mean 1.6 to 1.9 eV a molecule (47% to 57% of the mean size). Their spread doesn't show this error, and how it's shared among the steps is unknown.", "A random 75 early fragments were searched again, about three times as hard and from another seed. In rev-vdW-DF2 that found a state over 0.1 eV lower (3% of a mean formation energy) in 6 of them, by at most 0.8 eV. The larger ones among them had had about 50 to 65 starts on PET-MAD, where later ones have 112."], "first_starts_that_became_something_else_on_PET-MAD": {"MoO(OH)Br* + Br*": 6, "MoOBr2* + OH*": 4, "Mo(OH)Br2* + O*": 3}, "formation_energy_eV": {"reaction": "Mo(solid) + 2 HBr(g) + 2 H2O(g) → MoO(OH)Br2* + 2.5 H2(g)", "rev-vdW-DF2": -4.85, "r²SCAN+rVV10": -4.97, "optB88-vdW": -5.14, "RPBE": -3.14, "range": "2.00 eV, 44% of their mean size (0.29 eV without RPBE)", "signs": "agree"}, "in_rev-vdW-DF2": {"bonded": "Mo to 2 Mo and 2 Si; Br to 1 Mo (×2); O to 1 Mo (×2)", "bonds_to_the_slab_Å": {"Mo1–Si(s)": [2.49, 2.52], "Mo1–Mo(s)": [2.89, 3.04], "Br2–Mo(s)": [2.94], "Br3–Mo(s)": [2.94], "O4–Mo(s)": [2.19], "O6–Mo(s)": [2.08]}, "own_bonds_Å": {"Mo1–Br2": 2.61, "Mo1–Br3": 2.66, "Mo1–O4": 2.09, "O4–H5": 0.97, "Mo1–O6": 1.83}, "bader_charge_e": -1.23, "bader_charges_e": {"Mo1": 1.22, "Br2": -0.45, "Br3": -0.47, "O4": -1.16, "H5": 0.57, "O6": -0.93}, "work_function_eV": {"clean": 4.45, "with_it": 4.6}, "d_band_centre_of_the_bonded_atoms_when_clean_eV": -0.11, "largest_move_of_a_slab_atom_Å": 0.16, "wavenumbers_cm-1": "61 65 69 96 104 133 144 158 197 223 231 294 322 362 502 676 746 3674", "poses_and_their_eV_above_it_on_the_structures_mesh": [["Mo to 2 Mo and 2 Si; Br to 1 Mo (×2); O to 1 Mo (×2)", 0.0], ["Mo to 2 Mo and 2 Si; Br to 1 Mo (×2); O to 1 Mo; O to 1 Mo and 1 Si", 0.14], ["Mo to 2 Mo and 2 Si; Br to 1 Mo and 1 Si; Br to 1 Mo; O to 1 Mo (×2)", 0.2], ["Mo to 2 Mo and 2 Si; Br to 1 Mo (×2); O to 1 Mo", 0.31], ["Mo to 2 Mo and 2 Si; Br to 1 Mo (×2); O to 1 Mo", 0.54]], "structure_Å": "Mo1 0.00 0.00 1.97; Br2 2.48 -0.59 2.53; Br3 -2.57 0.38 2.54; O4 -0.47 -2.03 2.19; H5 -1.18 -2.39 2.75; O6 0.26 1.80 2.10; Si(s) 1.29 -0.37 -0.12; Si(s) -1.37 0.15 -0.13; Mo(s) 0.38 2.12 0.04; Mo(s) -0.47 -2.28 0.01; Mo(s) 3.79 -0.82 -0.09; Mo(s) -3.86 0.66 -0.09"}, "run_times": ["a search for a fragment's poses with the learned potential PET-MAD (90 atoms): 1,286 s on 16 vCPUs (Intel Xeon).", "relaxations with a learned potential, and not DFT (90 atoms): 30 s on one shared H100.", "rev-vdW-DF2 relaxation of a slab, 6 runs (84 to 90 atoms): 23 to 397 s each on 16 vCPUs (AMD EPYC, Intel Xeon).", "rev-vdW-DF2 single point on a slab, with a search for lower electronic states, 3 runs (84 to 90 atoms): 35 to 875 s each on 16 vCPUs (AMD EPYC, Intel Xeon).", "r²SCAN+rVV10 single point on a slab, with a search for lower electronic states, 2 runs (84 to 90 atoms): 251 to 329 s each on 16 vCPUs (Intel Xeon).", "optB88-vdW single point on a slab, with a search for lower electronic states, 2 runs (84 to 90 atoms): 50 to 63 s each on 16 vCPUs (AMD EPYC, Intel Xeon).", "RPBE single point on a slab, with a search for lower electronic states, 2 runs (84 to 90 atoms): 34 to 101 s each on 16 vCPUs (AMD EPYC, Intel Xeon).", "rev-vdW-DF2 force constants of an adsorbate by finite differences in the DFT code (90 atoms): 498 s on 16 vCPUs (Intel Xeon)."]}